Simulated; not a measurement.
{"formula": "Au2O(SeO3)2", "space_group": "Pba2", "property": "point defect", "of": {"defect": "Gd on Au's site"}, "method": {"name": "HSE06 supercell at one k-point, with the atoms held where r²SCAN+rVV10 left them after a search in PBEsol, and corrected for its size, with the 4f electrons of Gd held in the core, as many as Gd³⁺ has", "program": "VASP 6.6.1, with our DFT code for the band gap and the permittivities, and pydefect 0.10.1 for the correction", "known_error": "This sort of defect wasn't checked systematically, but donors' levels deeper than 0.1 eV were 0.3 eV from measured ones on average, and anion vacancies' 0.5 eV; any level at which the 4f shell of Gd gains or loses an electron is missing, and so is any charge that needs one."}, "notes": ["Charges from +2 to −2 were calculated, in a supercell of 88 atoms whose images lie 10.5 Å apart. There, at one mean-value k-point, away from Γ, VASP relaxed 14 defect structures with PBEsol, and then, with r²SCAN+rVV10, the best at each charge that the defect held. A relaxation stops, often at its first step in the second functional, once it is predicted to gain under 4 meV more in the first or 8 meV in the second, and that gain is counted. One that runs out of steps may have up to 50 meV left. The size correction (after Kumagai and Oba) uses a static permittivity of 4.3 to 9.6 by axis.", "The 4f electrons of Gd are held in the core, so any band edge, level or trapping that they would bring is left out.", "An electron that might trap itself beside it wasn't sought. Only the nearest neighbours are listed, so longer bonds may be left out.", "The remaining notes are on the crystal's structure and ground state.", "In our tests on compounds of Rh, Ir, Pd, Pt or Au with oxygen or a halogen, the gap in r²SCAN+rVV10 was typically 30 to 50% narrower than HSE06's, which may itself be too wide."], "caution": "Some of these results are doubtful; see the notes after them.", "structure": {"cell": {"a": 6.911, "b": 11.419, "c": 3.977}, "sites": [["Au", "4c", 0.1927, 0.0645, 0], ["Se", "4c", 0.1059, 0.3271, 0.2644], ["O", "2a", 0, 0, 0.6879], ["O", "4c", 0.0324, 0.2107, 0.0148], ["O", "4c", 0.1223, 0.6247, 0.3614], ["O", "4c", 0.1587, 0.4173, 0.9298]], "relaxed_in": "r²SCAN+rVV10", "starting_structure": "a calculated one from the Materials Project"}, "values": {"host_band_gap_eV": 3.0, "stable_charges": null, "transition_levels": [{"charges": "+1/0", "above_valence_band_eV": null, "below_conduction_band_eV": null}]}, "ground_state": {"method": "r²SCAN+rVV10", "program": "our DFT code", "energy_above_hull_meV_per_atom": 5, "magnetic_order": "none"}, "notes_on_the_results": {"notes": ["VASP then ran HSE06 on four of the defect's structures and on the perfect cell, with the atoms held. Those are the states that were stable in r²SCAN or might become so, and the hybrid hasn't tested any other charge. The valence-band top is the perfect cell's highest level, moved by r²SCAN's step from its k-point to the true top, and the gap of 3.0 eV is HSE06's by our DFT code. These values leave out spin–orbit coupling, which widens the ground state's gap by 0.03 eV.", "The study in r²SCAN has these doubts. At a charge of +1, but for the move of the valence-band top to HSE06's, holes are bound hardly more deeply than in the perfect crystal, if at all, and may lie on the host. So that charge isn't counted. Whether a charge more positive than 0 is stable isn't known, since that turns on an energy that this method can't give. The hybrid ran only on its structures, so a level beside a charge of +1 isn't settled here either.", "As the Fermi level rises through the gap, the defect's charge seems to go from +1 to 0. (+1/0) isn't settled, and came out 0.84 eV above the valence-band top and 2.16 eV below the conduction-band bottom. No negative state was found to be stable in the gap.", "Counting from the valence-band top, the study from r²SCAN+rVV10's energies, in the same gap, has (+1/0) at 0.79 eV. Not all of that study's levels are settled.", "At a charge of 0, it has 5 O at 2.15 to 2.35 Å, where Au had 4 O at 1.96 to 2.04 Å, and lies 0.6 Å off the site. At a charge of +1, with one unpaired electron and 85% of the atoms' spin on one O, it has 6 O at 2.15 to 2.51 Å, where Au had 4 O at 1.96 to 2.04 Å, and lies 0.7 Å off the site.", "At a charge of +1, HSE06 leaves a force of 0.9 eV/Å, net of any in the perfect cell, on an atom, so that state might gain up to some tenths of an eV by relaxing.", "HSE06 often makes so wide a gap too narrow, by a few tenths of an eV or, in the widest, by over 2 eV, so levels may lie further from one edge or both than is given, and one just inside the true gap may be missed."]}, "run_times": {"this_property": ["Our DFT code, r²SCAN single point, 2 runs (22 atoms): 20 s (30 k-points) and 49 s (120 k-points) on 4 vCPUs (AMD EPYC).", "Our DFT code, r²SCAN single point with band energies (22 atoms, 30 k-points, bands at 72 k-points): 19 s on 16 vCPUs (AMD EPYC).", "Our DFT code, r²SCAN single point with band energies, 3 runs (22 atoms): from 22 s (30 k-points, bands at 8 k-points) to 32 s (30 k-points, bands at 26 k-points) on 4 vCPUs (AMD EPYC), summing to 81 s.", "Our DFT code, HSE06 single point with band energies (22 atoms, 30 k-points, bands at 2 k-points): 1.9 min on 16 vCPUs (AMD EPYC).", "Our DFT code, r²SCAN DFPT Γ-point phonons, permittivity and Born charges with their ground state (22 atoms, 48 k-points, further k-points of its own for the field's response): 12 min on 4 vCPUs (Intel Xeon Platinum 8124M).", "pydefect, finite-size charge corrections, 24 runs: 2 to 6 s each on 4 vCPUs, summing to 70 s.", "Its runs, timed or not, include those on the perfect crystal, and the semilocal search for the defect's structures."]}}